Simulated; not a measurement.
{"formula": "YAgSnTe3", "space_group": "P2_1/m", "property": "orbital make-up of the electronic states", "method": {"name": "r²SCAN+rVV10, with Löwdin's projections of the states", "program": "our DFT code", "known_error": "In our tests on 61 crystals, our DFT code and VASP agreed within 0.05 eV on a centre and 1 point on a share nine times in ten, but another choice of orbitals often changes a share by 10 to 60% of itself, and typically moves a centre by 0.1 eV, or by 0.3 for an early metal's d and 0.7 for a metal's p."}, "notes": ["Our DFT code projects the states on free atoms' orbitals, made orthogonal by Löwdin's method, and our own script averages over energy, so counts and shares are approximate.", "A shell's centre is the mean energy of the middle 80% of its filled states, over all its element's atoms, and its marks are the means around their 10% and 90% points. Its count includes its share of the bonds, so a formally empty shell has one too.", "Energies are from the valence-band top, and states are counted down to −12 eV, or −17 for Y 4d, Sn 5s, Sn 5p, Te 5s and Te 5p. A shell may have gaps between its marks, so its centre is a mean and needn't be a level. Weight in a distant band can pull a mark far out, and the centre too.", "The shares of the highest filled and the lowest empty state are means over any states that are degenerate with them. Those within 0.3 eV can differ, since a flatter band nearby can outweigh that state.", "The rest of the states lies in shells that aren't named, such as most elements' outer s, or in no orbital, as between the atoms. Most metals' empty p shells aren't projected on, so their neighbours' counts and shares take in part of that weight.", "The d shell of Y is wide enough to take in part of the neighbours' states, so its weight in the filled states can be too high.", "These states are calculated without spin–orbit coupling, which would split Sn 5p and Te 5p.", "The remaining notes are on the crystal's structure and ground state.", "r²SCAN+rVV10 puts Cu's and Ag's filled d levels too high, so such a compound's gap is typically 0.6 to 1.1 eV too narrow, and can close."], "structure": {"cell": {"a": 8.715, "b": 4.3, "c": 9.898, "beta": 104.08}, "sites": [["Ag", "2e", 0.0811, 0.25, 0.0834], ["Y", "2e", 0.6785, 0.25, 0.6722], ["Sn", "2e", 0.1981, 0.25, 0.7571], ["Te", "2e", 0.0847, 0.25, 0.3668], ["Te", "2e", 0.578, 0.25, 0.3481], ["Te", "2e", 0.7332, 0.25, 0.9905]], "relaxed_in": "r²SCAN+rVV10", "starting_structure": "a calculated one from the Alexandria database"}, "values": {"filled_shells": {"Ag 4d": {"electrons_per_atom": 9.9, "centre_eV": -4.36, "lower_mark_eV": -5.0, "upper_mark_eV": -2.8}, "Y 4d": {"electrons_per_atom": 1.9, "centre_eV": null, "lower_mark_eV": null, "upper_mark_eV": -0.8}, "Sn 5s": {"electrons_per_atom": 1.9, "centre_eV": -6.03, "lower_mark_eV": -8.5, "upper_mark_eV": -1.1}, "Sn 5p": {"electrons_per_atom": 1.8, "centre_eV": null, "lower_mark_eV": null, "upper_mark_eV": -1.5}, "Te 5s": {"electrons_per_atom": 1.8, "centre_eV": -10.92, "lower_mark_eV": -11.5, "upper_mark_eV": -8.1}, "Te 5p": {"electrons_per_atom": 4.5, "centre_eV": -2.27, "lower_mark_eV": -4.7, "upper_mark_eV": -0.7}}, "shares_within_0.3_eV_of_the_valence_band_top_percent": {"Te 5p": 75, "Sn 5s": 8, "Ag 4d": 6, "Y 4d": 6, "Sn 5p": 2, "Te 5s": 1, "the rest": 2}, "shares_within_0.3_eV_of_the_conduction_band_bottom_percent": {"Sn 5p": 39, "Y 4d": 35, "Te 5p": 12, "Te 5s": 2, "Ag 4d": 1, "the rest": 11}, "shares_of_the_highest_filled_state_percent": {"Te 5p": 76, "Sn 5s": 9, "Ag 4d": 7, "Y 4d": 5, "Sn 5p": 1, "the rest": 2}, "shares_of_the_lowest_empty_state_percent": {"Sn 5p": 46, "Y 4d": 29, "Te 5p": 10, "Ag 4d": 3, "the rest": 13}}, "ground_state": {"method": "r²SCAN+rVV10", "program": "our DFT code", "energy_above_hull_meV_per_atom": 48, "magnetic_order": "none"}, "notes_on_the_results": {"notes": ["Part of Y 4d lies far down, among the s bands, which pull its lower mark down to −9.1 eV, and can pull its centre too, which comes out at −2.72 eV, so neither is given as a value.", "Part of Sn 5p lies far down, among the s bands, which pull its lower mark down to −10.1 eV, and can pull its centre too, which comes out at −3.77 eV, so neither is given as a value."]}, "run_times": {"this_property": ["Our DFT code, r²SCAN+rVV10 single point with density of states (12 atoms, 54 k-points, 546-point k-mesh for the density of states): 41 s on 16 vCPUs (AMD EPYC)."]}}